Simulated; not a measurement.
{"formula": "Ge3N4", "space_group": "I-43d", "property": "surface energy and band edges", "of": {"face": "(2 1 1)", "terminations": ["half a plane of N, with N at 1.24 Å and N at 1.39 Å beneath it as cut", "half a plane of N, with Ge at 0.15 Å beneath it as cut"]}, "method": {"name": "r²SCAN on a slab", "program": "dft"}, "notes": ["The cut leaves half of one plane on each side, and a face that ends in a whole plane can have very different values.", "The cut breaks 12.3 Ge–N (1.85 Å) bonds per nm², for the two new faces together.", "The slab's two sides differ, so its energy and stress are their means, and any pair of numbers is in the order of the terminations.", "The slab is bare and stoichiometric. A learned potential (PET-OMat) chose its cut.", "The remaining notes are on the crystal's structure and ground state.", "A real form can lie above another if it is made at high pressure or temperature. DFT can also misrank two forms, as r²SCAN puts rutile above anatase, and hcp Co above bcc.", "The gap in r²SCAN is typically 20 to 30% too narrow, by our tests."], "caution": "Some of these results are doubtful; see the notes after them.", "values": {"mean_surface_energy_J_per_m2": null, "ionisation_energy_eV": null, "electron_affinity_eV": null}, "structure": {"cell": {"a": 6.806}, "sites": [["Ge", "12a", 0.375, 0, 0.25], ["N", "16c", 0.2227, 0.2227, 0.2227]], "relaxed_in": "r²SCAN", "starting_structure": "a calculated one from the Alexandria database", "slab": {"atoms": 168, "thickness_A": 16.7, "surface_cell": {"a": 5.89, "b": 19.25, "gamma": 90.0}}}, "ground_state": {"method": "r²SCAN", "program": "dft", "energy_above_hull_meV_per_atom": 58, "magnetic_order": "none"}, "notes_on_the_results": {"notes": ["As cut, the slab has an electric field inside, from a polar cut or from charge that passes between its sides, and it wasn't relaxed. Another termination of this face needn't have one. Such a field tilts a slab's levels, and makes its energy depend on its thickness. So its figures are unreliable, and none is given as a value.", "The remaining notes are on the crystal's structure and ground state.", "The crystal lies 58 meV per atom above another structure of this formula, one from the Materials Project in space group P31c."], "on_the_method": {"known_error": "None applies, since it gives no value."}}, "run_times": {"this_property": ["The learned potential PET-OMat, first guess at the structure, which DFT may not use (14 atoms): 8 s on 4 vCPUs (AMD EPYC).", "The learned potential PET-OMat, screening and relaxations of candidate slabs, 4 runs (at most 128 atoms): from 2.6 min to 9.2 min (both of those: 1 face) on 16 vCPUs (AMD EPYC), summing to 22 min.", "r²SCAN single point, 24 runs: from 12 s (84 atoms, 4 k-points, cell with vacuum) to 12 min (168 atoms, 30 k-points, cell with vacuum) on 16 vCPUs, summing to 46 min.", "r²SCAN single point, 9 runs: from 17 s (14 atoms, 80 k-points) to 4.0 min (14 atoms, 1,240 k-points) on 4 vCPUs (Intel Xeon), summing to 13 min.", "r²SCAN relaxation in a fixed cell, 6 runs (cell with vacuum): from 23 s (84 atoms, 6 k-points, 7 steps) to 6.0 min (112 atoms, 8 k-points, 21 steps) on 16 vCPUs, summing to 17 min.", "r²SCAN single point with band energies, 3 runs (cell with vacuum): from 1.7 min (140 atoms, 9 k-points, bands at 14 k-points) to 12 min (140 atoms, 6 k-points, bands at 17 k-points) on 16 vCPUs, summing to 15 min.", "r²SCAN single point with band energies (14 atoms, 4×4×4 k-mesh, bands at 1 k-point): 9 s on 4 vCPUs (Intel Xeon).", "HSE06 single point with band energies (14 atoms, 4×4×4 k-mesh, bands at 2 k-points): 39 s on 16 vCPUs (AMD EPYC).", "HSE06 single point, 3 runs (cell with vacuum): from 68 s (84 atoms, 2 k-points) to 2.1 min (70 atoms, 6 k-points) on 16 vCPUs (AMD EPYC), summing to 4.6 min.", "Together these used 29 vCPU-hours.", "These runs were for 7 cuts of its faces together."]}}